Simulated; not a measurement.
{"formula": "BaLaAgTe3", "space_group": "Cmcm", "property": "phonon spectrum", "method": {"name": "harmonic phonons by finite displacements in r²SCAN+rVV10", "program": "Our DFT code for the forces and phonopy 4.13 for the interpolation, with our own scripts for the force constants and sums", "known_error": "In our tests of r²SCAN, 11 of 136 crystals with a measured structure had an imaginary mode, and in 7 crystals whose lowest mode was at 20i to 73i cm⁻¹, VASP's lay within 9 cm⁻¹ of it."}, "notes": ["The force constants are from frozen waves at 6 distinct wavevectors, on a superlattice that is at least 9 Å across.", "The LO–TO splitting is from Born charges and ε∞ found by perturbation theory in our DFT code with r²SCAN.", "The optical frequencies at Γ are without the shift of the longitudinal modes.", "The zone's boundary is listed only where a wave doubles the cell.", "The dispersion's lines are in the reciprocal axes of the conventional cell, and run from Γ up to the wave that doubles the primitive cell. A point with * is interpolated, which is least sure for the lowest branches, and can make a real mode imaginary. At ζ = 0 the longitudinal modes have their shift for that direction. On a superlattice under 10 Å across, a low mode with * can be off by half or more, as one was in our test of HfVGe.", "A negative frequency is an imaginary one.", "Wavevectors q are in the reciprocal axes of the conventional cell. After ≡ comes the shortest equivalent one.", "The values leave out spin–orbit coupling.", "The remaining notes are on the crystal's structure and ground state.", "r²SCAN+rVV10 puts Cu's and Ag's filled d levels too high, so such a compound's gap is typically 0.6 to 1.1 eV too narrow, and can close.", "With spin–orbit coupling a gap in r²SCAN+rVV10 is usually too narrow, so it needn't be nearer the real one than the gap without."], "caution": "Some of these results are doubtful; see the notes after them.", "structure": {"cell": {"a": 4.611, "b": 15.068, "c": 11.797}, "sites": [["Ag", "4c", 0, 0.4708, 0.25], ["Ba", "4c", 0, 0.7529, 0.25], ["La", "4a", 0, 0, 0], ["Te", "4c", 0, 0.0816, 0.25], ["Te", "8f", 0, 0.357, 0.0612]], "relaxed_in": "r²SCAN+rVV10", "starting_structure": "a calculated one from the Alexandria database"}, "values": {"has_imaginary_modes": null, "highest_frequency_cm-1": 163, "optical_frequencies_at_gamma_cm-1": [30, 41, 45, 47, 48, 52, 60, 62, 63, 69, 74, 77, 78, 84, 92, 99, 102, 104, 105, 109, 110, 112, 116, 118, 118, 119, 126, 127, 129, 135, 137, 141, 144], "highest_longitudinal_frequency_at_gamma_cm-1": 163, "frequencies_at_zone_boundary_cm-1": {"q = (1, 0, 0) ≡ (0, 1, 0)": [-4, 31, 38, 40, 41, 43, 43, 44, 47, 51, 56, 61, 67, 76, 77, 79, 84, 90, 96, 102, 106, 108, 110, 113, 113, 119, 119, 120, 121, 121, 127, 130, 136, 136, 145, 157], "q = (0, 0, 1/2)": [15, 15, 25, 25, 37, 37, 50, 50, 57, 57, 71, 71, 73, 73, 76, 76, 83, 83, 95, 95, 108, 108, 108, 108, 117, 117, 119, 119, 124, 124, 128, 128, 138, 138, 156, 156], "q = (1, 0, 1/2) ≡ (0, 1, 1/2)": [29, 29, 38, 38, 42, 42, 43, 43, 49, 49, 67, 67, 71, 71, 73, 73, 89, 89, 93, 93, 107, 107, 107, 107, 119, 119, 120, 120, 120, 120, 122, 122, 146, 146, 151, 151], "q = (1/2, 1/2, 0)": [42, 44, 44, 49, 50, 50, 51, 52, 59, 63, 65, 71, 71, 72, 77, 90, 91, 92, 102, 103, 108, 110, 112, 113, 115, 117, 119, 124, 124, 125, 129, 129, 134, 135, 139, 142], "q = (1/2, 1/2, 1/2)": [43, 43, 47, 47, 51, 51, 55, 55, 63, 63, 71, 71, 73, 73, 76, 76, 91, 91, 102, 102, 107, 107, 112, 112, 116, 116, 121, 121, 123, 123, 129, 129, 139, 139, 141, 141]}, "dispersion_cm-1": {"(ζ, 0, 0)": {"ζ = 0": [0, 0, 0, 30, 41, 45, 47, 47, 52, 60, 62, 63, 69, 74, 77, 78, 84, 92, 99, 103, 104, 105, 110, 112, 116, 117, 118, 118, 126, 127, 129, 135, 137, 141, 144, 154], "ζ = 1/2*": [44, 44, 44, 49, 50, 51, 51, 52, 58, 63, 65, 70, 70, 74, 77, 87, 91, 97, 101, 103, 108, 111, 112, 113, 116, 116, 120, 123, 124, 125, 129, 129, 134, 135, 139, 142], "ζ = 1": [-4, 31, 38, 40, 41, 43, 43, 44, 47, 51, 56, 61, 67, 76, 77, 79, 84, 90, 96, 102, 106, 108, 110, 113, 113, 119, 119, 120, 121, 121, 127, 130, 136, 136, 145, 157]}, "(0, ζ, 0)": {"ζ = 0": [0, 0, 0, 30, 41, 45, 47, 47, 52, 60, 63, 63, 69, 74, 77, 78, 92, 92, 99, 104, 105, 105, 109, 110, 112, 118, 118, 119, 121, 126, 127, 129, 135, 137, 144, 159], "ζ = 1/2*": [8, 23, 30, 30, 41, 42, 44, 46, 49, 57, 58, 61, 68, 74, 78, 81, 91, 91, 97, 103, 106, 106, 109, 111, 113, 117, 119, 120, 123, 123, 128, 128, 137, 141, 141, 158], "ζ = 1": [-4, 31, 38, 40, 41, 43, 43, 44, 47, 51, 56, 61, 67, 76, 77, 79, 84, 90, 96, 102, 106, 108, 110, 113, 113, 119, 119, 120, 121, 121, 127, 130, 136, 136, 145, 157]}, "(0, 0, ζ)": {"ζ = 0": [0, 0, 0, 31, 41, 45, 47, 47, 52, 60, 62, 63, 69, 74, 78, 82, 84, 92, 99, 103, 104, 105, 109, 110, 116, 118, 118, 119, 123, 126, 127, 129, 136, 141, 144, 163], "ζ = 1/4*": [6, 13, 20, 28, 35, 44, 48, 51, 52, 60, 64, 66, 70, 73, 77, 82, 83, 93, 94, 98, 106, 106, 109, 109, 116, 118, 118, 119, 123, 125, 127, 129, 136, 140, 149, 161], "ζ = 1/2": [15, 15, 25, 25, 37, 37, 50, 50, 57, 57, 71, 71, 73, 73, 76, 76, 83, 83, 95, 95, 108, 108, 108, 108, 117, 117, 119, 119, 124, 124, 128, 128, 138, 138, 156, 156]}}, "density_of_states": {"bin_width_cm-1": 10, "percent_of_modes": [0, 1, 1, 4, 11, 9, 7, 8, 5, 8, 7, 12, 14, 7, 4, 1, 0], "percent_imaginary": "<0.1"}, "mean_frequency_cm-1": null, "zero_point_energy_meV_per_atom": null, "vibrational_entropy_J_per_K_mol_atoms": null, "isochoric_heat_capacity_J_per_K_mol_atoms": null}, "ground_state": {"method": "r²SCAN+rVV10", "program": "our DFT code", "energy_above_hull_meV_per_atom": 0, "magnetic_order": "none"}, "notes_on_the_results": {"notes": ["It isn't settled whether any mode is imaginary. The lowest calculated mode is 4i cm⁻¹ at the zone-boundary point q = (1, 0, 0) ≡ (0, 1, 0). That mode's stiffness is within the calculation's noise of zero. It has 45% of its kinetic energy on Te, 28% on Ba and 20% on La, and moves the atoms mostly along c. Ba moves furthest.", "The sums over the modes don't count as values, since they need every mode to be real, which is in doubt. With every imaginary mode taken as a real one of the same size, the sums over the zone give a mean frequency of 90 cm⁻¹, a zero-point energy of 16.8 meV per atom, and at 298 K an entropy of 48.1 and a heat capacity of 24.5 J/(K·mol of atoms)."]}, "run_times": {"this_property": ["Our DFT code, r²SCAN+rVV10 single point (12 atoms, 80 k-points): 32 s on 4 vCPUs (AMD EPYC).", "Our DFT code, r²SCAN+rVV10 single point, 56 runs: from 16 s (12 atoms, 80 k-points) to 67 s (24 atoms, 40 k-points) on 16 vCPUs, summing to 33 min.", "Our DFT code, r²SCAN DFPT permittivity and Born charges with their ground state (12 atoms, 48 k-points, further k-points of its own for the field's response): 70 s on 16 vCPUs (AMD EPYC).", "phonopy, phonon spectrum and thermal properties from given force constants (12 atoms): 5 s on 4 vCPUs (Intel Xeon).", "phonopy, phonon density of states from given force constants (12 atoms): 2 s on 4 vCPUs (Intel Xeon).", "phonopy, phonon dispersion from given force constants (12 atoms): 2 s on 4 vCPUs (Intel Xeon).", "Together these used 9.3 vCPU-hours."]}}